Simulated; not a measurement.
{"formula": "MgMoRu2", "space_group": "Fm-3m", "property": "optical response and colour of a metal", "method": {"name": "r²SCAN", "program": "dft", "known_error": "In our tests on 21 metals, its reflectance near 633 nm missed the measured one by 4 percentage points in the median, but by 19 to 28 in copper, TiN and AuAl₂, and in an earlier test by 38 in VN."}, "notes": ["The spectrum is that of independent particles, without local fields or spin–orbit coupling. The free electrons' damping isn't calculated, but taken as 0.1 eV. The transitions between bands are smeared by 0.1 eV, and their lifetimes, which would smooth peaks and dips, are left out.", "A reflectance is a flat surface's at normal incidence, and the colour is that of its mirror reflection in daylight. They and ε are means over polarisations. The film is free-standing and has that mean ε, and the sunlight is AM1.5G. The sphere is far smaller than the wavelength, and a value for a range is a mean over photon energy.", "The lowest plasmon is taken as the first energy at which ε₁ rises through zero with an ε₂ under 2, or under 5 if that zero is sharp. The strongest peak of energy loss can lie far higher. Over 8 eV ε₁ often grazes zero, so the plasmon can be many eV wide, and another zero could have counted. Its energy hasn't been tested against measurement."], "structure": {"cell": {"a": 6.143}, "sites": [["Mg", "4a", 0, 0, 0], ["Mo", "4b", 0.5, 0.5, 0.5], ["Ru", "8c", 0.25, 0.25, 0.25]], "relaxed_in": "r²SCAN", "starting_structure": "a calculated one from the Alexandria database"}, "values": {"unscreened_plasma_energy_of_free_electrons_eV": 2.77, "lowest_plasmon_eV": 17.01, "interband_onset_eV": null, "reflectance_percent": {"450 nm": 67, "550 nm": 67, "633 nm": 64, "650 nm": 63}, "permittivity_at_633_nm": {"ε1": 25, "ε2": 51}, "interband_ε2": {"0.5 eV": 19, "0.75 eV": 26, "1 eV": 35, "1.25 eV": 33, "1.5 eV": 38, "2 eV": 52, "3 eV": 30, "5 eV": 10}, "colour_CIELAB": {"L*": 85, "a*": -1, "b*": -2, "C*": 2}, "sunlight_absorbed_by_an_opaque_piece_percent": 38, "daylight_through_a_10_nm_film_percent": 7, "absorption_of_a_small_sphere_in_water_um2_per_um3": {"400 to 700 nm": 5.6, "700 to 1350 nm": 2.0}, "mean_interband_ε2_from_800_to_2500_nm": 31}, "ground_state": {"method": "r²SCAN", "program": "dft", "energy_above_hull_meV_per_atom": 0, "magnetic_order": "none"}, "notes_on_the_results": {"notes": ["The mean ε₁ first rises through zero at 0.40 eV, but with an ε₂ of 33 that is too damped to count as a plasmon. The lowest zero that is sharp, or has little loss, is the plasmon at 17.01 eV.", "Up to 8 eV, the mean ε₂ of the transitions between bands has a local peak of 54 at 2.2 eV. It is already over 1 at 0.3 eV, the lowest energy that is looked at, so no onset is given. A clear window, in which it stays under 1 just above the plasmon, is looked for only where the plasmon lies under 5 eV.", "The absorption of a small sphere of it in water has no strong, clear peak between 0.5 and 5 eV, but rises to 47 μm² per μm³ by 5 eV. The sphere's plasmon needs ε₁ near −3.5 and a small ε₂."]}, "run_times": {"this_property": ["r²SCAN single point with independent-particle optics (4 atoms, 1,024 k-points, 63 bands, k·p interpolation between the k-points): 19 s on 4 vCPUs (AMD EPYC)."]}}